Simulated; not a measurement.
{"formula": "Na3Ag3P2", "space_group": "R-3m", "property": "relaxed structure and formation energy", "method": {"name": "r²SCAN", "program": "dft", "known_error": "On compounds other than oxides and halides in our tests, it missed measured formation enthalpies by 0.06 eV per atom and volumes by 1.6% on average. Its competing phases and elements may have used any of our builds. Put on one zero, their energies agreed within 0.13 meV per atom in nine of ten, but about one magnetic run in fifty ended in another state."}, "notes": ["A learned potential took the relaxation's first steps, and DFT finished it. No distortion of lower symmetry was looked for, except any that an order of spins or orbitals brings, so the crystal may be unstable against one.", "The hull is built from a list of measured and predicted phases of these elements, in the same method. Most of those were relaxed by a learned potential and then loosely by DFT, which in a few left the potential's cell as it was.", "In our tests the cohesive energies of 22 transition metals missed by 0.4 eV per atom on average, and a compound carries its elements' errors in proportion.", "A label such as Na1 counts that element's sites, in the structure's order.", "The formation energy is relative to bcc Na, fcc Ag and black P (measured enthalpies usually start from red P or else from white P, which lies higher).", "Our list of phases has no other structure of this formula, so none was compared."], "caution": "Some of these results are doubtful; see the notes after them.", "values": {"formation_energy_eV_per_atom": -0.314, "energy_above_hull_meV_per_atom": 31, "cohesive_energy_eV_per_atom": 2.64, "band_gap_eV": 0.59, "gap_is_direct": false, "least_direct_gap_eV": 0.85, "density_g_per_cm3": 4.25, "volume_Å3_per_atom": 22.2, "magnetic_order": "none", "dimensions_of_bonding": 3, "is_polar": false, "nearest_neighbours_Å": {"Ag–P": 2.46, "Na–P": 2.84, "Na–Na": 3.52}, "neighbours": {"Na1": "6 Na at 3.52 Å, 6 P at 3.53 Å and 6 Ag at 3.65 Å", "Na2": "4 P (1 at 2.84 and 3 at 3.23 Å), 6 Ag at 3.36 Å and 3 Na at 3.52 Å", "Ag": "2 P at 2.46 Å (180° apart), 4 Ag at 2.80 Å and 6 Na (4 at 3.36 and 2 at 3.65 Å)", "P": "3 Ag at 2.46 Å and 7 Na (1 at 2.84, 3 at 3.23 and 3 at 3.53 Å)"}, "lowest_mixture_of_other_formulas": [{"formula": "Na2AgP", "space_group": "Cmcm", "share_of_atoms": 0.5, "formation_energy_eV_per_atom": -0.433, "structure_is_by_analogy": true}, {"formula": "NaP", "space_group": "P2_1/c", "share_of_atoms": 0.25, "formation_energy_eV_per_atom": -0.514, "structure_is_by_analogy": true}, {"formula": "Ag", "share_of_atoms": 0.25}], "energy_above_that_mixture_meV_per_atom": 31}, "structure": {"cell": {"a": 5.594, "c": 19.662}, "sites": [["Na", "3a", 0, 0, 0], ["Na", "6c", 0, 0, 0.4051], ["Ag", "9d", 0.5, 0, 0.5], ["P", "6c", 0, 0, 0.2609]], "relaxed_in": "r²SCAN", "before_relaxation": {"source": "a calculated one, made by putting other elements into a structure from the Materials Project or the Crystallography Open Database and relaxing it with the learned potential PET-OMat", "space_group": "R-3m", "cell": {"a": 5.719, "c": 19.402}, "sites": [["Na", "3a", 0, 0, 0], ["Na", "6c", 0, 0, 0.4066], ["Ag", "9d", 0.5, 0, 0.5], ["P", "6c", 0, 0, 0.2605]]}}, "notes_on_the_results": {"notes": ["With a gap as narrow as this crystal's, r²SCAN can put the wrong valley lowest, as it does in Ge.", "Through its 6 P, Na1 shares faces with 6 Na, edges with 6 Na, and corners with 6 Na (Na–P–Na 156°). Through its 4 P, Na2 shares faces with 3 Na, edges with 3 Na, and corners with 9 Na (Na–P–Na 120 to 156°). That count leaves out Ag.", "The NaP in the mixture lies 4 meV per atom below a measured form, which is in space group P2_12_12_1 (COD 1528277).", "The relaxed crystal is itself among the listed phases, one from OQMD.", "No moments survive from a start with parallel spins.", "The band gap is indirect, from the zone-boundary point k = (0, 0, 1.5) to Γ. The least direct gap lies at a point near k = (0.01, 0, 0.81). Here k is in the reciprocal axes of the conventional cell.", "At its size, the gap in r²SCAN is typically 20 to 40% too narrow, by our tests, and can be under half the real one."]}, "run_times": {"relaxation_and_ground_state": ["The learned potential PET-MAD, first guess at the structure, which DFT may not use (8 atoms): 9 s on 4 vCPUs (AMD EPYC).", "r²SCAN single point, 3 runs (8 atoms): from 5 s (4×4×4 k-mesh, spin-polarised) to 7 s (256 k-points) on 4 vCPUs (AMD EPYC), summing to 18 s.", "r²SCAN relaxation (8 atoms, 128 k-points, 4 steps): 12 s on 4 vCPUs (Intel Xeon).", "r²SCAN single point with band energies, 6 runs (8 atoms, 196 k-points): from 9 s (bands at 12 k-points) to 20 s (bands at 91 k-points) on 4 vCPUs (Intel Xeon), summing to 70 s.", "Together these used 7.3 vCPU-minutes."]}}